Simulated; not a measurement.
{"formula": "NH4MgPO4·6H2O", "space_group": "Pmn2_1", "property": "point defect", "of": {"defect": "O vacancy", "site_is_one_of": [["O", "2a", 0, 0.4469, 0.2819], ["O", "2a", 0, 0.5198, 0.8714], ["O", "2a", 0, 0.7314, 0.6752], ["O", "2a", 0, 0.8163, 0.4412], ["O", "4b", 0.1839, 0.3755, 0.6918], ["O", "4b", 0.2062, 0.0304, 0.2411], ["O", "4b", 0.2224, 0.235, 0.4718]]}, "method": {"name": "DD-RSH-CAM supercell at one k-point, with the atoms held where r²SCAN+rVV10 left them after a search in PBEsol, and corrected for its size", "program": "VASP 6.6.1, with our DFT code for the band gap and the permittivities, and pydefect 0.10.1 for the correction", "known_error": "Seven anion vacancies' levels were 0.2 eV from measured ones on average."}, "notes": ["Only the nearest neighbours are listed, so longer bonds may be left out.", "In our tests on nine oxides of Zn, Cd or main-group metals, DD-RSH-CAM's gap was always wider than the measured one, by 0.7 eV on average. So this gap may be too wide, and levels may lie nearer one edge or both than is given.", "The remaining notes are on the crystal's structure and ground state.", "In a crystal of molecules, the gap in r²SCAN+rVV10 was typically 35 to 45% narrower than by G₀W₀ in our tests."], "caution": "Some of these results are doubtful; see the notes after them.", "values": {"host_band_gap_eV": 9.87, "stable_charges": [2, 0], "further_charges_may_be_stable": true, "transition_levels": [{"charges": "+2/0", "above_valence_band_eV": 4.89, "below_conduction_band_eV": 4.98}]}, "structure": {"cell": {"a": 6.902, "b": 6.049, "c": 11.128}, "sites": [["N", "2a", 0, 0.1217, 0.0003], ["H", "2a", 0, 0.1449, 0.0915], ["H", "2a", 0, 0.2709, 0.9529], ["H", "2a", 0, 0.678, 0.3959], ["H", "2a", 0, 0.7769, 0.5278], ["H", "4b", 0.1205, 0.0275, 0.9803], ["H", "4b", 0.1169, 0.5084, 0.2412], ["H", "4b", 0.1808, 0.877, 0.7166], ["H", "4b", 0.1798, 0.6673, 0.9331], ["H", "4b", 0.202, 0.2953, 0.5544], ["H", "4b", 0.2512, 0.1245, 0.7298], ["Mg", "2a", 0, 0.1289, 0.3613], ["P", "2a", 0, 0.499, 0.733], ["O", "2a", 0, 0.4469, 0.2819], ["O", "2a", 0, 0.5198, 0.8714], ["O", "2a", 0, 0.7314, 0.6752], ["O", "2a", 0, 0.8163, 0.4412], ["O", "4b", 0.1839, 0.3755, 0.6918], ["O", "4b", 0.2062, 0.0304, 0.2411], ["O", "4b", 0.2224, 0.235, 0.4718]], "relaxed_in": "r²SCAN+rVV10", "starting_structure": "a measured one from the Crystallography Open Database"}, "ground_state": {"method": "r²SCAN+rVV10", "program": "our DFT code", "energy_above_hull_meV_per_atom": 0, "magnetic_order": "none"}, "notes_on_the_results": {"notes": ["Charges from +2 to 0 were calculated, in a supercell of 116 atoms whose images lie 9.2 Å apart. There, at one mean-value k-point, away from Γ, VASP relaxed nine defect structures with PBEsol, and then, with r²SCAN+rVV10, the best at each charge that the defect held. A relaxation stops, often at its first step in the second functional, once it is predicted to gain under 4 meV more in the first or 8 meV in the second, and that gain is counted. One that runs out of steps may have up to 50 meV left. The size correction (after Kumagai and Oba) uses a static permittivity of 5.4 to 6.9 by axis. Of the seven sites that O has, only three were calculated.", "VASP then ran DD-RSH-CAM on three of the defect's structures and on the perfect cell, with the atoms held. Those are the states that were stable in r²SCAN or might become so, and the hybrid hasn't tested any other charge. The valence-band top is the perfect cell's highest level, moved by r²SCAN's step from its k-point to the true top, and the gap of 9.9 eV is DD-RSH-CAM's by our DFT code. DD-RSH-CAM's share of exact exchange falls from 100% at short range to 44% at long range, which is the inverse of the crystal's electronic permittivity, and is half way between at 0.4 Å.", "As the Fermi level rises through the gap, the defect's charge goes from +2 to 0. (+2/0) lies 4.89 eV above the valence-band top and 4.98 eV below the conduction-band bottom. It takes more than one electron at once (negative U), and there the charge +1 lies 1.35 eV higher. No negative state was found to be stable in the gap.", "Counting from the valence-band top, the study from r²SCAN+rVV10's energies, in HSE06's gap of 6.7 eV, has (+2/0) at 2.37 eV. That puts (+2/0) 4.35 eV below HSE06's conduction-band bottom.", "At a charge of +2, one H atom nearby moves 1.0 Å away from the site, and then has 1 O at 0.97 Å, while 2 other H atoms move 0.5 to 0.7 Å. At a charge of 0, its 2 nearest H (at first 1.00 Å away) move about 0.5 Å inwards.", "At a charge of +2, DD-RSH-CAM leaves a force of 1.8 eV/Å, net of any in the perfect cell, on an atom, so that state might gain up to some tenths of an eV by relaxing.", "It didn't settle on every site, so a lower one may have been missed. No run was made at a negative charge, since the search stops where PBEsol shows no level of the defect's own for more electrons, so such a state isn't ruled out."]}, "run_times": {"this_property": ["Our DFT code, r²SCAN DFPT permittivity and Born charges with their ground state (58 atoms, 24 k-points, further k-points of its own for the field's response): 18 s on 16 vCPUs (AMD EPYC).", "Our DFT code, RPA@r²SCAN dielectric matrix at one q-point with its ground state (58 atoms, 2 k-points, 1,938 empty bands, 150 eV screening cutoff): 2.3 min on 16 vCPUs (Intel Xeon).", "Our DFT code, DD-RSH-CAM single point (58 atoms, 18 k-points): 3.1 min on 16 vCPUs (AMD EPYC).", "Our DFT code, DD-RSH-CAM's screened stand-in single point with band energies (58 atoms, 18 k-points, bands at 1 k-point): 4.5 min on 16 vCPUs (Intel Xeon).", "Our DFT code, r²SCAN single point (58 atoms, 24 k-points): 25 s on 4 vCPUs (AMD EPYC).", "Our DFT code, r²SCAN single point (58 atoms, 90 k-points): 10 s on 16 vCPUs (AMD EPYC).", "Our DFT code, r²SCAN single point with band energies, 3 runs (58 atoms): from 16 s (24 k-points, bands at 58 k-points) to 25 s (75 k-points, bands at 4 k-points) on 16 vCPUs, summing to 64 s.", "Our DFT code, HSE06 single point with band energies (58 atoms, 18 k-points, bands at 1 k-point): 94 s on 16 vCPUs (AMD EPYC).", "Our DFT code, r²SCAN DFPT Γ-point phonons, permittivity and Born charges with their ground state (58 atoms, 24 k-points, further k-points of its own for the field's response): 4.7 min on 16 vCPUs (Intel Xeon).", "pydefect, finite-size charge corrections, 9 runs: 2 to 3 s each on 4 vCPUs (AMD EPYC), summing to 22 s.", "Its runs, timed or not, include those on the perfect crystal, and the semilocal search for the defect's structures."]}}